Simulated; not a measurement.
{"material": "amorphous Hf₀.₆La₀.₄O₁.₈ on monolayer WSe₂", "family": "amorphous insulators on monolayer channels", "design": {"channel": "WSe2", "host": "Hf", "guest": "La", "share": 0.4, "nitrogen": 0}, "what": "one periodic stack of amorphous Hf₀.₆La₀.₄O₁.₈ and monolayer WSe₂, with two interfaces", "formula": "Hf24La16W12H8O76Se24", "method": "A stack is periodic, with one perfect trigonal prismatic sheet of 12 formula units between the two faces of a film of the insulator. The film was melted and quenched alone by the learned potential PET-MAD, with every mass set to 25 u, and four hydrogens on each face, which extra anions balance (two H₂O in an oxide). Restraints kept it within 21 Å, the anions apart, and each hydrogen on an anion near its face. That potential, with D3's dispersion, laid the sheet on the film and set the stack's height. Then r²SCAN+rVV10 relaxed its atoms for up to about eight steps at Γ, and r²SCAN at one other k-point lined up the sheet and the film's middle by the potentials at their atoms. The insulator's edges are medians over 6 cells of the glass alone, which PET-MAD quenched and r²SCAN relaxed. They are from PBE0 with 1/ε∞ of exact exchange, in one snapshot of PET-MAD's zero-point and 300 K vibrations. The sheet is cut from the 2H crystal, as r²SCAN+rVV10 relaxes that. Its edges are the free sheet's in HSE06, each moved as spin–orbit coupling moves r²SCAN's. The code is our DFT code, but for the crystal, the spin–orbit shifts and the glass's ε∞, which are VASP's.", "check_against_measurements": {"summary": "This method failed its check, against 20 barriers for holes by photoemission on MoS₂ and WS₂ of one or more layers. A change of insulator was 1.31 eV off (root mean square), where 0.5 was allowed and predicting no change gives 1.28. The values were 1.0 eV off, and the worst, one each of TiO₂ and ZnO, 2.5 eV. Three changes of channel on silica were 0.95 eV off, against 0.57. Six conduction edges by internal photoemission were from 0.4 eV too low to 1.4 eV too high. These figures are from before hydrogen was tethered to the anions in the melt. The channel's gap, which the barrier for electrons subtracts, is unchecked, as are the density, the permittivity and the bonds.", "properties": {}}, "caveats": ["The barriers rest on the dipoles of the film's faces, which the potential and the assumed amount of hydrogen set, and the standard errors leave that out. The potential feels no long-range field, and nothing keeps a film unpolarised. So a stack's barriers are for the film's middle, between faces whose own can differ by 2 eV. An insulator that is grown on a sheet may meet it quite differently, and its screening of the sheet's gap isn't included.", "A stack has a gap if r²SCAN gives it over 0.3 eV at its one k-point. The others are averaged in, and the mean is unsound if they are the majority.", "By our own rule, a cell is partly crystallised if its cations' strongest Bragg peak is over half a perfect crystal's. Glassy ones have 0.15 to 0.4 of it, and some lie between.", "The hybrid's gaps of these glasses can miss those of real films by about 2 eV either way. Silica's is 9.9 eV against a measured 8.9 (Afanas'ev and Stesmans, 2000).", "The quick quench leaves defects in some films, such as molecules of water, or silicon with under four anions."], "this_stack": {"electron_barrier_ev": 2.192, "hole_barrier_ev": 1.88, "r2scan_gap_at_one_k_point_ev": 2.201}, "mean_of_all_stacks": {"electron_barrier_ev": 2.407, "hole_barrier_ev": 1.665, "percent_with_a_gap": 100.0}, "partly_crystallised": false, "strongest_bragg_peak_of_the_cations": 0.217, "closest_pair_across_without_hydrogen": {"atoms": "Se–O", "angstrom": 2.78}, "hydrogens_on_no_anion": 0, "quench_ps": 15.0, "structure_from_learned_potential": {"lattice_angstrom": [[11.424, 0.0, 0.0], [-5.712, 9.894, 0.0], [0.0, 0.0, 24.054]], "sites_fractional": [["W", 0.1791, 0.6854, 0.0715], ["Se", 0.8447, 0.3527, 0.0021], ["Se", 0.8448, 0.3515, 0.1404], ["W", 0.3445, 0.0174, 0.0714], ["Se", 0.0121, 0.6876, 0.0043], ["Se", 0.0114, 0.6853, 0.1409], ["W", 0.1778, 0.1846, 0.0713], ["Se", 0.845, 0.8503, 0.0021], ["Se", 0.8427, 0.8507, 0.1392], ["W", 0.3433, 0.5178, 0.071], ["Se", 0.0107, 0.1854, 0.0026], ["Se", 0.0096, 0.1844, 0.1396], ["W", 0.5102, 0.8508, 0.0706], ["Se", 0.1781, 0.5196, 0.0014], ["Se", 0.1775, 0.5179, 0.1405], ["W", 0.5101, 0.3498, 0.0712], ["Se", 0.1778, 0.0179, 0.002], ["Se", 0.179, 0.0192, 0.1407], ["W", 0.6765, 0.6839, 0.0706], ["Se", 0.3446, 0.351, 0.0024], ["Se", 0.344, 0.3514, 0.1404], ["W", 0.8432, 0.0174, 0.0703], ["Se", 0.51, 0.6835, 0.0014], ["Se", 0.5106, 0.6845, 0.1399], ["W", 0.6779, 0.1849, 0.0711], ["Se", 0.3439, 0.8514, 0.0017], ["Se", 0.345, 0.8512, 0.1405], ["W", 0.8449, 0.5183, 0.0716], ["Se", 0.5108, 0.183, 0.0027], ["Se", 0.5111, 0.1843, 0.1405], ["W", 0.0121, 0.8534, 0.0723], ["Se", 0.678, 0.5171, 0.0023], ["Se", 0.6767, 0.5174, 0.1398], ["W", 0.0117, 0.3533, 0.0708], ["Se", 0.6767, 0.018, 0.0013], ["Se", 0.6773, 0.0177, 0.1392], ["O", 0.0512, 0.3906, 0.8618], ["Hf", 0.2465, 0.9258, 0.5233], ["O", 0.6783, 0.1183, 0.6982], ["O", 0.6622, 0.7811, 0.4842], ["O", 0.9994, 0.4844, 0.5985], ["La", 0.0823, 0.5684, 0.7206], ["O", 0.2309, 0.679, 0.799], ["Hf", 0.1107, 0.3835, 0.6129], ["O", 0.2332, 0.5438, 0.6592], ["O", 0.4982, 0.8432, 0.3875], ["Hf", 0.701, 0.9166, 0.4292], ["O", 0.526, 0.1292, 0.3848], ["O", 0.0832, 0.0091, 0.8457], ["La", 0.9598, 0.7551, 0.8716], ["La", 0.3786, 0.216, 0.4258], ["Hf", 0.8781, 0.1517, 0.5128], ["O", 0.2745, 0.0262, 0.3381], ["Hf", 0.0676, 0.2137, 0.7272], ["O", 0.3047, 0.4046, 0.8703], ["La", 0.0113, 0.1968, 0.3735], ["Hf", 0.9642, 0.7976, 0.7052], ["O", 0.0709, 0.2871, 0.5342], ["La", 0.3325, 0.7113, 0.5821], ["La", 0.3756, 0.2554, 0.5928], ["O", 0.4266, 0.1946, 0.809], ["Hf", 0.8755, 0.8644, 0.3005], ["O", 0.6734, 0.0631, 0.4735], ["O", 0.8946, 0.041, 0.4528], ["O", 0.8774, 0.0233, 0.5746], ["O", 0.4655, 0.9028, 0.2828], ["O", 0.9824, 0.3061, 0.6805], ["La", 0.465, 0.6073, 0.6947], ["O", 0.5923, 0.278, 0.589], ["O", 0.4116, 0.116, 0.5072], ["O", 0.2334, 0.5548, 0.3688], ["O", 0.3012, 0.4781, 0.5713], ["O", 0.153, 0.9461, 0.7272], ["O", 0.7603, 0.5269, 0.841], ["O", 0.1837, 0.4152, 0.7594], ["Hf", 0.9583, 0.6486, 0.598], ["O", 0.5259, 0.3281, 0.8978], ["Hf", 0.3077, 0.6918, 0.4306], ["O", 0.0902, 0.735, 0.5358], ["O", 0.685, 0.3126, 0.4715], ["O", 0.0129, 0.9984, 0.3578], ["O", 0.228, 0.2035, 0.7611], ["Hf", 0.4321, 0.2992, 0.7338], ["O", 0.3574, 0.9344, 0.5989], ["O", 0.8074, 0.5544, 0.5464], ["O", 0.7194, 0.8192, 0.3584], ["O", 0.9926, 0.5903, 0.8974], ["O", 0.3854, 0.9694, 0.7656], ["O", 0.5986, 0.8419, 0.7328], ["O", 0.225, 0.3176, 0.3116], ["Hf", 0.6012, 0.1705, 0.5268], ["La", 0.5594, 0.5524, 0.8639], ["Hf", 0.4284, 0.8162, 0.775], ["O", 0.8136, 0.3887, 0.363], ["O", 0.9469, 0.9971, 0.696], ["La", 0.6949, 0.9644, 0.6452], ["O", 0.5338, 0.753, 0.6183], ["O", 0.8103, 0.6026, 0.4327], ["O", 0.4307, 0.404, 0.6675], ["O", 0.1178, 0.7585, 0.6622], ["O", 0.9708, 0.6956, 0.7733], ["Hf", 0.0225, 0.0205, 0.6139], ["O", 0.3505, 0.8314, 0.4948], ["Hf", 0.4029, 0.9542, 0.3488], ["Hf", 0.3556, 0.479, 0.3618], ["O", 0.6317, 0.3419, 0.7261], ["Hf", 0.24, 0.5133, 0.8284], ["O", 0.5909, 0.9514, 0.8301], ["La", 0.7798, 0.9044, 0.7917], ["La", 0.0965, 0.2064, 0.872], ["O", 0.406, 0.3648, 0.5031], ["O", 0.9977, 0.0026, 0.2452], ["La", 0.6257, 0.1703, 0.7869], ["La", 0.929, 0.5115, 0.4742], ["O", 0.8692, 0.4196, 0.7715], ["Hf", 0.5608, 0.807, 0.3097], ["O", 0.9115, 0.2915, 0.4491], ["La", 0.738, 0.5333, 0.3461], ["O", 0.4415, 0.6538, 0.811], ["O", 0.2343, 0.8022, 0.386], ["O", 0.3606, 0.7902, 0.6957], ["O", 0.7524, 0.7688, 0.8625], ["O", 0.7534, 0.167, 0.5741], ["Hf", 0.2414, 0.0283, 0.7999], ["Hf", 0.728, 0.2171, 0.4026], ["O", 0.9353, 0.8143, 0.6208], ["O", 0.1394, 0.2199, 0.6412], ["Hf", 0.2576, 0.4221, 0.492], ["O", 0.9501, 0.1414, 0.7939], ["Hf", 0.7569, 0.5348, 0.7582], ["La", 0.7661, 0.3201, 0.6513], ["O", 0.4068, 0.5791, 0.4439], ["O", 0.2079, 0.8761, 0.8551], ["O", 0.9539, 0.7542, 0.3331], ["O", 0.7725, 0.722, 0.7339], ["O", 0.1732, 0.9718, 0.4538], ["O", 0.3853, 0.1409, 0.6808], ["O", 0.7616, 0.6725, 0.2626], ["La", 0.6361, 0.576, 0.4892], ["Hf", 0.1111, 0.896, 0.3786], ["O", 0.722, 0.8918, 0.2561], ["Hf", 0.3057, 0.9335, 0.6801], ["O", 0.1805, 0.0332, 0.5741], ["O", 0.2223, 0.3074, 0.4198], ["O", 0.5099, 0.4347, 0.3845], ["O", 0.7692, 0.0868, 0.3642], ["O", 0.724, 0.2586, 0.8721], ["O", 0.1788, 0.5542, 0.4854], ["O", 0.4676, 0.6135, 0.3026], ["O", 0.5494, 0.4917, 0.7706], ["Hf", 0.8908, 0.4248, 0.8549], ["O", 0.8646, 0.5734, 0.6776], ["H", 0.0924, 0.0506, 0.2543], ["H", 0.7368, 0.9519, 0.2253], ["H", 0.2334, 0.3304, 0.2719], ["H", 0.686, 0.6576, 0.24], ["H", 0.2212, 0.8027, 0.842], ["H", 0.5831, 0.9578, 0.8697], ["H", 0.4727, 0.2696, 0.8656], ["H", 0.6063, 0.3174, 0.8962]]}, "structure_after_r2scan": {"lattice_angstrom": [[11.424, 0.0, 0.0], [-5.712, 9.894, 0.0], [0.0, 0.0, 24.054]], "sites_fractional": [["W", 0.217, 0.7152, 0.0725], ["Se", 0.8821, 0.3812, 0.0026], ["Se", 0.8841, 0.3828, 0.1419], ["W", 0.3825, 0.0469, 0.0731], ["Se", 0.0512, 0.718, 0.0041], ["Se", 0.0495, 0.7145, 0.1423], ["W", 0.2173, 0.2146, 0.0727], ["Se", 0.884, 0.8809, 0.0025], ["Se", 0.8797, 0.8783, 0.1413], ["W", 0.3811, 0.5466, 0.0719], ["Se", 0.049, 0.2142, 0.0038], ["Se", 0.0489, 0.215, 0.1412], ["W", 0.5491, 0.8811, 0.0721], ["Se", 0.2157, 0.549, 0.002], ["Se", 0.2159, 0.5477, 0.1418], ["W", 0.549, 0.3798, 0.0719], ["Se", 0.2167, 0.0478, 0.0032], ["Se", 0.2166, 0.0488, 0.1429], ["W", 0.7155, 0.713, 0.0712], ["Se", 0.383, 0.3807, 0.0029], ["Se", 0.3834, 0.3816, 0.1419], ["W", 0.8814, 0.046, 0.0723], ["Se", 0.5479, 0.7135, 0.0021], ["Se", 0.5486, 0.7128, 0.1408], ["W", 0.7175, 0.2148, 0.0729], ["Se", 0.3828, 0.8817, 0.0027], ["Se", 0.3831, 0.8805, 0.1423], ["W", 0.8835, 0.5483, 0.0718], ["Se", 0.5501, 0.2117, 0.0041], ["Se", 0.5499, 0.2146, 0.1423], ["W", 0.05, 0.8828, 0.0735], ["Se", 0.716, 0.5461, 0.0016], ["Se", 0.7158, 0.5467, 0.1405], ["W", 0.0495, 0.383, 0.0719], ["Se", 0.7159, 0.0482, 0.0026], ["Se", 0.7161, 0.0476, 0.1416], ["O", 0.0414, 0.3881, 0.8626], ["Hf", 0.2358, 0.9171, 0.5227], ["O", 0.6641, 0.108, 0.6981], ["O", 0.6538, 0.7701, 0.4812], ["O", 0.9906, 0.4765, 0.5984], ["La", 0.0697, 0.5567, 0.7204], ["O", 0.2182, 0.6693, 0.8003], ["Hf", 0.0985, 0.3719, 0.6122], ["O", 0.2209, 0.529, 0.6596], ["O", 0.4897, 0.8355, 0.3866], ["Hf", 0.6919, 0.9092, 0.4284], ["O", 0.5146, 0.1164, 0.3843], ["O", 0.0694, 0.9971, 0.8456], ["La", 0.9455, 0.745, 0.8703], ["La", 0.3713, 0.2063, 0.4251], ["Hf", 0.8678, 0.1426, 0.512], ["O", 0.2637, 0.0154, 0.3379], ["Hf", 0.054, 0.2023, 0.7259], ["O", 0.2931, 0.3966, 0.8711], ["La", 0.0031, 0.1889, 0.3722], ["Hf", 0.953, 0.7878, 0.7054], ["O", 0.0609, 0.2777, 0.5326], ["La", 0.3106, 0.6985, 0.5825], ["La", 0.3638, 0.245, 0.5925], ["O", 0.4145, 0.1851, 0.8095], ["Hf", 0.8673, 0.8626, 0.3008], ["O", 0.6633, 0.0537, 0.473], ["O", 0.8852, 0.0329, 0.4523], ["O", 0.8658, 0.0141, 0.5741], ["O", 0.4547, 0.8915, 0.2819], ["O", 0.9697, 0.296, 0.68], ["La", 0.4515, 0.5974, 0.6942], ["O", 0.581, 0.2693, 0.5878], ["O", 0.4006, 0.1068, 0.5073], ["O", 0.2306, 0.5505, 0.3664], ["O", 0.2881, 0.4694, 0.5702], ["O", 0.1412, 0.9355, 0.7274], ["O", 0.7476, 0.5162, 0.8401], ["O", 0.1692, 0.4015, 0.7606], ["Hf", 0.9458, 0.6389, 0.5975], ["O", 0.5147, 0.3189, 0.8986], ["Hf", 0.3009, 0.6842, 0.43], ["O", 0.0821, 0.7249, 0.5369], ["O", 0.6718, 0.3037, 0.4698], ["O", 0.0031, 0.9879, 0.3602], ["O", 0.2131, 0.1914, 0.7621], ["Hf", 0.4183, 0.2882, 0.7336], ["O", 0.3475, 0.9251, 0.5992], ["O", 0.798, 0.5459, 0.5443], ["O", 0.7121, 0.8137, 0.3573], ["O", 0.9654, 0.5764, 0.9044], ["O", 0.3739, 0.9605, 0.7652], ["O", 0.586, 0.8335, 0.7319], ["O", 0.2182, 0.3106, 0.3098], ["Hf", 0.5909, 0.1624, 0.5258], ["La", 0.5483, 0.5423, 0.8622], ["Hf", 0.4153, 0.8068, 0.7748], ["O", 0.7994, 0.3752, 0.3585], ["O", 0.9358, 0.9865, 0.696], ["La", 0.6783, 0.9533, 0.6437], ["O", 0.5164, 0.7437, 0.6179], ["O", 0.8102, 0.5981, 0.4288], ["O", 0.4139, 0.391, 0.6676], ["O", 0.1063, 0.7482, 0.6613], ["O", 0.9609, 0.6835, 0.773], ["Hf", 0.0094, 0.0093, 0.6136], ["O", 0.3402, 0.8234, 0.4938], ["Hf", 0.3916, 0.9427, 0.3477], ["Hf", 0.349, 0.4715, 0.3612], ["O", 0.6181, 0.3301, 0.7255], ["Hf", 0.2297, 0.5049, 0.8283], ["O", 0.5772, 0.9411, 0.8303], ["La", 0.765, 0.8942, 0.7917], ["La", 0.0846, 0.1978, 0.8681], ["O", 0.3951, 0.355, 0.5024], ["O", 0.9817, 0.026, 0.2519], ["La", 0.6148, 0.1615, 0.7869], ["La", 0.9218, 0.5038, 0.4735], ["O", 0.8555, 0.4075, 0.7721], ["Hf", 0.5517, 0.7975, 0.3088], ["O", 0.9001, 0.2833, 0.4478], ["La", 0.7329, 0.5276, 0.3422], ["O", 0.4303, 0.6437, 0.8093], ["O", 0.2231, 0.7901, 0.3853], ["O", 0.3434, 0.7756, 0.6966], ["O", 0.74, 0.7598, 0.8643], ["O", 0.7444, 0.1611, 0.5728], ["Hf", 0.23, 0.0181, 0.8], ["Hf", 0.7174, 0.2091, 0.4011], ["O", 0.9232, 0.8033, 0.6212], ["O", 0.1263, 0.2085, 0.6406], ["Hf", 0.2478, 0.4127, 0.4912], ["O", 0.9345, 0.1315, 0.7925], ["Hf", 0.7449, 0.5229, 0.7574], ["La", 0.7539, 0.3102, 0.6509], ["O", 0.3977, 0.5694, 0.4432], ["O", 0.1964, 0.8656, 0.8553], ["O", 0.9477, 0.7498, 0.3281], ["O", 0.7635, 0.713, 0.7364], ["O", 0.1647, 0.9612, 0.4531], ["O", 0.3715, 0.1299, 0.681], ["O", 0.7516, 0.6723, 0.2612], ["La", 0.6257, 0.5626, 0.4841], ["Hf", 0.1007, 0.884, 0.3778], ["O", 0.7104, 0.8833, 0.2534], ["Hf", 0.2929, 0.9228, 0.6801], ["O", 0.1681, 0.0217, 0.5744], ["O", 0.2142, 0.2994, 0.4182], ["O", 0.5073, 0.4303, 0.3853], ["O", 0.7605, 0.0794, 0.3629], ["O", 0.7157, 0.25, 0.8739], ["O", 0.1688, 0.545, 0.4832], ["O", 0.4636, 0.6045, 0.3017], ["O", 0.5369, 0.4808, 0.7695], ["Hf", 0.8781, 0.4175, 0.8563], ["O", 0.8523, 0.5628, 0.6773], ["H", 0.0767, 0.0771, 0.261], ["H", 0.7402, 0.9694, 0.2357], ["H", 0.2232, 0.3317, 0.2708], ["H", 0.6738, 0.6578, 0.2401], ["H", 0.2085, 0.7918, 0.8414], ["H", 0.5706, 0.9491, 0.87], ["H", 0.4599, 0.2599, 0.8668], ["H", 0.5943, 0.3069, 0.8967]]}, "definitions": "The barrier for holes is the channel's valence edge less the insulator's, and that for electrons is the insulator's conduction edge less the channel's. By our own rule, the glass's valence edge passes over one filled level for every 20 anions, which in oxides usually puts it 0.2 to 0.7 eV under the highest, and with nitrogen can put it further. Its conduction edge passes over up to as many empty levels that are spread over fewer than ten atoms.", "run_times": ["r²SCAN and HSE06 on the channel in our DFT code, 2 runs (3 to 12 atoms): 24 to 45 s each on 16 vCPUs (AMD EPYC, Intel Xeon).", "melt, quench and vibrations of the glass with PET-MAD, 6 runs (98 atoms): 1,473 to 1,861 s each on 4 vCPUs (AMD EPYC).", "r²SCAN relaxation of the glass in our DFT code, 6 runs (98 atoms): 194 to 507 s each on 16 vCPUs (AMD EPYC, Intel Xeon).", "levels of the glass in our DFT code, once with HSE06 and twice with dielectric-dependent PBE0, 6 runs (98 atoms): 481 to 1,260 s each on 16 vCPUs (AMD EPYC, Intel Xeon).", "melt and quench of the film with PET-MAD, 16 runs (124 atoms): 1,356 to 2,573 s each on 4 vCPUs (AMD EPYC).", "relaxation of the sheet on the film with PET-MAD and D3, 16 runs (160 atoms): 383 to 1,130 s each on 4 vCPUs (AMD EPYC).", "r²SCAN+rVV10 relaxation of the stack in our DFT code, 16 runs (160 atoms): 116 to 248 s each on 16 vCPUs (AMD EPYC, Intel Xeon)."]}